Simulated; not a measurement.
{"film": "amorphous Ga–Zn oxide (Ga:Zn = 2:1)", "defect": "an oxygen vacancy", "method": "Plane-wave PAW DFT in VASP 6.6.1, with the potentials In_d, Ga_d_GW, Zn, O and H, at 450 eV, in a periodic amorphous cell of about 72 metal atoms, made self-consistent at the one k-point (¼, ¼, ¼). Each run begins with a rough one in PBEsol, which in a charged cell gives a BRMIX warning, as it starts from neutral atoms. Every run is a single point at a structure that r²SCAN relaxed in our DFT code, in a cell that a learned potential had quenched. A defect's structure is a minimum from a search about one site. It needn't be the lowest there, nor its charge the stable one. The cell has one defect for about 100 O, and a uniform background cancels any charge. Its O are matched to the perfect film's by the least movement, which also names any vacant site, and a distance from the defect is from the nearest of that site and its H. r²SCAN and LAK are meta-GGAs, and HSE06 is a screened hybrid. A hyperfine coupling, as ESR or ENDOR sees it, is between the cell's one unpaired electron and a nucleus, with the atoms at rest, scalar relativity and no spin–orbit coupling. It has an isotropic (Fermi contact) part and a dipolar one, and its principal values include both. The core's polarisation is included for O, and left out for the metals. The nuclear g-factors are 5.586 for ¹H, −0.758 for ¹⁷O, 1.231 for ¹¹⁵In, 1.344 for ⁶⁹Ga and 0.350 for ⁶⁷Zn, from PySCF's table. An atom's spin is that within its own sphere, so the atoms' spins add up to less than one, and H's small sphere holds only about 37% of a neutral H atom's. The spread is the share of the atoms over which the spin lies, by the participation ratio of their spins' sizes. The pattern's standard deviation is that in field of all the ESR lines together, resolved splittings included, from the couplings of all the cell's In, Ga and H, taken as those isotopes, over all directions, at a g of 2 and in a much greater field. It isn't one line's width, and where one nucleus gives most of it, ESR may see separate lines. In, Ga and Zn count as bonded to O within 2.65, 2.35 and 2.5 Å, and to H within 2.45, 2.2 and 2.25, and H to O within 1.3.", "film's_making": "The film is modelled by 8 cubic, periodic and stoichiometric cells of 168 atoms, with no surface and no hydrogen of their own. A learned potential cooled each from a melt, at 10 K/ps from 1,900 to 700 K, at no pressure. r²SCAN relaxed the cells to zero pressure, though a cube keeps a shear stress of about 1 GPa, and aged them: it put a vacancy (neutral, and +2) or a proton at each O, or a hydride beside each metal atom, relaxed, undid that and relaxed again, and kept any form that was over 0.04 eV lower with no O–O or metal–metal bond. A wider search can still find lower ones. A sputtered or ALD film isn't made so, and its structure may differ.", "known_errors": "Such a form is almost never the stable one, and many sites have none. Of about 2,100, 99% lay over the mean of the two neighbouring charges in HSE06, and a neutral H atom by 1.7 to 3.2 eV. In eight small radicals in r²SCAN, each element's largest principal values were on average within 3% of those of PySCF with all electrons. In another, whose spin lies in a p orbital of O, r²SCAN's isotropic part there was 50% too large, and HSE06's 4%. At a Zn with spin in its d shell, the core's term that is left out can exceed the isotropic coupling. In six defects' cells in r²SCAN, four k-points moved the largest isotropic coupling by at most 3%, though in three the gap closed, so a larger cell, which wasn't tried, might not hold the electron so. LAK's and HSE06's values are at r²SCAN's structure, and would differ at their own. No second code has repeated a film.", "lab_check": "Against the largest principal values at ten nuclei, of interstitial Zn in ZnSe, H in CaF₂, muonium in MgO and the radicals ZnH, GaO and InO, HSE06's median miss was 5%, with eight within 30%, which passes our bars of 15% and three quarters. r²SCAN's was 5%, and LAK's 6%. But the only Ga and In among them, in GaO and InO, were 46 and 68% too small in HSE06, 30 and 44% in r²SCAN, and 10 and 12% in LAK. We found no measured coupling of a vacancy, or in a film.", "series": "Hyperfine couplings: oxygen vacancies in amorphous Ga–Zn oxide (Ga:Zn = 2:1)", "cell": {"name": "cell 6, site 79", "atoms_with_no_defect": "Ga48 Zn24 O96", "side_Å": 12.84, "film's_density_g/cm³": 5.08}, "charge": "+1", "metals_about_the_vacant_site_in_the_perfect_film": "Ga3", "atoms_within_4_Å_of_the_defect_or_described_below,_by_their_numbers_in_this_cell,_xyz_in_Å": "the vacant site: 0.00 0.00 0.00; Ga 24: 0.15 1.35 -0.81; O 128: 0.52 -0.35 1.49; Ga 40: 1.57 -0.95 -0.34; Ga 35: -1.33 -0.18 1.57; O 136: -2.29 0.49 0.05; O 101: -0.10 2.45 0.65; O 157: 1.99 1.69 -1.02; O 79: -0.52 1.75 -2.46; O 120: -1.52 -2.03 -1.81; O 135: -2.16 -1.81 1.40; O 121: 3.02 -0.74 0.75; Zn 49: -2.79 -1.51 -0.46; Ga 20: 1.68 0.52 2.71; O 105: 2.38 -0.71 -2.18; O 90: 1.72 -2.75 -0.84; O 160: -1.62 1.12 2.91; Ga 38: -1.20 2.94 2.22; Ga 32: 2.68 1.04 -2.61; Zn 68: -1.66 -0.97 -3.41; Zn 57: 3.43 3.00 -0.65", "electrons": "one more than O²⁻, OH⁻, H⁻ and H₂ need", "spin's_spread": {"r²SCAN": 0.045, "LAK": 0.045, "HSE06": 0.041}, "atom_with_the_most_spin_in_its_sphere": {"r²SCAN": "Ga 24", "LAK": "Ga 24", "HSE06": "Ga 24"}, "nuclei,_which_are_any_H_and_the_atoms_with_the_most_spin_or_contact_density": [{"nucleus": "⁶⁹Ga of atom 24", "neighbours": "O at 1.82, 1.84 and 1.88 Å; nearest metal Ga at 2.74 Å", "from_the_defect_Å": 1.58, "in_the_perfect_film": "O at 1.81, 1.81, 1.86 and 1.87 Å; nearest metal Ga at 3.05 Å", "moved_from_there_Å": 0.52, "spin_in_s,_p_and_d": {"r²SCAN": "0.069 0.079 0.012", "LAK": "0.069 0.079 0.011", "HSE06": "0.072 0.084 0.013"}, "isotropic_coupling_MHz": {"r²SCAN": 1323, "LAK": 1335, "HSE06": 1358}, "principal_values_MHz": {"r²SCAN": [1267, 1270, 1430], "LAK": [1275, 1279, 1451], "HSE06": [1299, 1303, 1472]}}, {"nucleus": "⁶⁹Ga of atom 40", "neighbours": "O at 1.83, 1.88, 2.03 and 2.20 Å; nearest metal Ga at 2.74 Å", "from_the_defect_Å": 1.86, "in_the_perfect_film": "O at 1.83, 1.85, 1.90 and 1.93 Å; nearest metal Ga at 2.77 Å", "moved_from_there_Å": 0.05, "spin_in_s,_p_and_d": {"r²SCAN": "0.072 0.065 0.008", "LAK": "0.072 0.064 0.007", "HSE06": "0.076 0.068 0.009"}, "isotropic_coupling_MHz": {"r²SCAN": 1402, "LAK": 1405, "HSE06": 1445}, "principal_values_MHz": {"r²SCAN": [1357, 1361, 1488], "LAK": [1356, 1361, 1498], "HSE06": [1398, 1402, 1535]}}, {"nucleus": "¹⁷O of atom 128", "neighbours_(and_how_many_O_each_metal_has)": "Ga at 1.86 Å (4 O), Ga at 1.89 Å (4 O), Ga at 2.20 Å (4 O)", "from_the_defect_Å": 1.62, "in_the_perfect_film": "Ga at 1.82 Å (4 O), Ga at 1.88 Å (4 O), Zn at 1.99 Å (4 O)", "moved_from_there_Å": 1.18, "spin_in_s,_p_and_d": {"r²SCAN": "0.013 0.079 0.000", "LAK": "0.013 0.082 0.000", "HSE06": "0.013 0.078 0.000"}, "isotropic_coupling_MHz": {"r²SCAN": -113, "LAK": -117, "HSE06": -115}, "principal_values_MHz": {"r²SCAN": [-98, -98, -145], "LAK": [-102, -102, -146], "HSE06": [-99, -99, -147]}}, {"nucleus": "¹⁷O of atom 157", "neighbours_(and_how_many_O_each_metal_has)": "Ga at 1.85 Å (4 O), Ga at 1.88 Å (3 O), Zn at 1.98 Å (4 O)", "from_the_defect_Å": 2.8, "in_the_perfect_film": "Ga at 1.81 Å (4 O), Ga at 1.86 Å (4 O), Zn at 1.99 Å (4 O)", "moved_from_there_Å": 0.05, "spin_in_s,_p_and_d": {"r²SCAN": "0.007 0.072 0.000", "LAK": "0.007 0.071 0.000", "HSE06": "0.007 0.069 0.000"}, "isotropic_coupling_MHz": {"r²SCAN": -60.4, "LAK": -63.0, "HSE06": -60.9}, "principal_values_MHz": {"r²SCAN": [-45.7, -46.0, -89.4], "LAK": [-49.2, -49.5, -90.3], "HSE06": [-46.4, -46.9, -89.4]}}, {"nucleus": "⁶⁷Zn of atom 57", "neighbours": "O at 1.92, 1.96, 1.97 and 1.98 Å; nearest metal Ga at 2.87 Å", "from_the_defect_Å": 4.61, "in_the_perfect_film": "O at 1.89, 1.96, 1.96 and 1.99 Å; nearest metal Ga at 2.83 Å", "moved_from_there_Å": 0.18, "spin_in_s,_p_and_d": {"r²SCAN": "0.002 0.004 0.005", "LAK": "0.002 0.004 0.004", "HSE06": "0.002 0.004 0.003"}, "isotropic_coupling_MHz": {"r²SCAN": 9.8, "LAK": 9.2, "HSE06": 9.3}, "principal_values_MHz": {"r²SCAN": [8.3, 8.9, 12.4], "LAK": [7.7, 8.3, 11.7], "HSE06": [8.0, 8.4, 11.4]}}, {"nucleus": "⁶⁹Ga of atom 20", "neighbours": "O at 1.86, 1.86, 1.89 and 1.99 Å; nearest metal Ga at 3.05 Å", "from_the_defect_Å": 3.23, "in_the_perfect_film": "O at 1.87, 1.88, 1.88 and 1.94 Å; nearest metal Ga at 2.94 Å", "moved_from_there_Å": 0.32, "spin_in_s,_p_and_d": {"r²SCAN": "0.003 0.003 0.001", "LAK": "0.003 0.003 0.001", "HSE06": "0.003 0.003 0.001"}, "isotropic_coupling_MHz": {"r²SCAN": 67.8, "LAK": 59.9, "HSE06": 56.5}, "principal_values_MHz": {"r²SCAN": [64.7, 65.3, 73.4], "LAK": [56.6, 57.3, 65.9], "HSE06": [53.5, 54.1, 61.9]}}], "ESR_pattern's_standard_deviation_mT": {"whole": {"r²SCAN": 77.1, "LAK": 77.6, "HSE06": 79.4}, "without_the_nucleus_that_adds_most": {"r²SCAN": 53.0, "LAK": 53.5, "HSE06": 54.4}}, "run_times": ["r²SCAN single point with spin, and hyperfine couplings, in VASP (167 atoms): 2,271 s on 16 vCPUs (AMD EPYC).", "LAK single point with spin, and hyperfine couplings, in VASP (167 atoms): 1,232 s on 16 vCPUs (Intel Xeon).", "HSE06 single point with spin, and hyperfine couplings, in VASP (167 atoms): 4,688 s on 32 vCPUs (AMD EPYC)."]}